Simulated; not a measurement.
{"formula": "Ca6Ga5", "space_group": "Immm", "property": "plasma frequency and Fermi velocity", "method": {"name": "r²SCAN", "program": "The DFT code and BoltzTraP2 26.3.1", "known_error": "In our tests on 28 metals, its plasma frequencies missed the measured ones by 13% in the median and were mostly too high, most of all in the magnets Fe and FeSn, at 1.7 and 2.6 times the measured."}, "notes": ["BoltzTraP2 interpolated the bands from 12926 irreducible k-points. The sums over the Fermi surface are at 300 K, without spin–orbit coupling. The plasma frequency is Drude's, unscreened. All electrons are taken to have one mean free path λ, which isn't calculated. Correlations that make electrons heavier are left out."], "structure": {"cell": {"a": 5.124, "b": 7.347, "c": 15.439}, "sites": [["Ca", "4g", 0, 0.2486, 0], ["Ca", "8l", 0, 0.2495, 0.3364], ["Ga", "2b", 0, 0.5, 0.5], ["Ga", "4i", 0, 0, 0.1719], ["Ga", "4j", 0.5, 0, 0.3284]], "relaxed_in": "r²SCAN", "starting_structure": "a calculated one from the Alexandria database"}, "values": {"plasma_frequency_eV": 3.32, "rms_fermi_velocity_1e5_m_per_s": 4.33, "resistivity_times_mean_free_path_1e-16_ohm_m2": 21.5, "lowest_plasma_frequency_eV": 2.98, "highest_plasma_frequency_eV": 3.68, "resistivity_times_mean_free_path_along_best_axis_1e-16_ohm_m2": 20.4, "resistivity_times_mean_free_path_along_worst_axis_1e-16_ohm_m2": 24.1}, "ground_state": {"method": "r²SCAN", "program": "dft", "energy_above_hull_meV_per_atom": 78, "magnetic_order": "none"}, "notes_on_the_results": {"notes": ["The plasma frequency is 3.68 eV along b, 3.26 along a and 2.98 along c, with a root mean square of 3.32. On their own k-mesh, these sums have 0.59 states per eV and atom at the Fermi level.", "The resistivity times λ is 20.4 × 10⁻¹⁶ Ω m² along b, 20.5 along a and 24.1 along c, with a harmonic mean of 21.5."]}, "run_times": {"this_property": ["r²SCAN single point with band energies, 19 runs (11 atoms, 160 k-points): from 10 s (bands at 50 k-points) to 99 s (bands at 2,236 k-points) on 16 vCPUs (AMD EPYC), summing to 17 min.", "BoltzTraP2, band interpolation and Boltzmann transport, 5 runs (11 atoms, 6 bands): from 3 s (50 irreducible k-points) to 28 s (2,236 irreducible k-points) on 4 vCPUs (AMD EPYC), summing to 44 s.", "BoltzTraP2, band interpolation and Boltzmann transport, 2 runs (11 atoms, 6 bands): 3.2 min (6,084 irreducible k-points) and 11 min (12,926 irreducible k-points) on 32 vCPUs (AMD EPYC).", "Together these used 12 vCPU-hours."]}}